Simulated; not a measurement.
{"formula": "Cs2HgO2", "space_group": "I4/mmm", "property": "effective masses", "method": {"name": "r²SCAN+rVV10 without spin–orbit coupling or phonons, as the bare bands' conductivity masses, averaged over each edge's carriers at 300 K", "program": "The DFT code and BoltzTraP2 26.3.1", "known_error": "In our tests against HSE06 with spin–orbit coupling, r²SCAN's mean masses were 8% off for the electrons of 12 semiconductors and 13% off for the holes of nine, which were mostly too light."}, "notes": ["A carrier's mass is the harmonic mean over directions.", "The distance to the next band is the least at one k-point, among the states within 0.1 eV of the edge.", "Spin–orbit coupling on its heavy atoms can change the masses markedly.", "Coordinates of k are in the reciprocal axes of the conventional cell.", "The remaining notes are on the crystal's structure and ground state.", "The gap in r²SCAN+rVV10 is typically 20 to 30% too narrow, by our tests."], "structure": {"cell": {"a": 4.347, "c": 14.501}, "sites": [["Cs", "4e", 0, 0, 0.3355], ["Hg", "2a", 0, 0, 0], ["O", "4e", 0, 0, 0.1354]], "relaxed_in": "r²SCAN+rVV10", "starting_structure": "a measured one from the Crystallography Open Database"}, "values": {"electron_mass_mₑ": 0.94, "electron_masses_by_direction_mₑ": {"in the ab plane": 1.3, "along c": 0.6}, "electron_density_of_states_mass_mₑ": 2.6, "effective_density_of_conduction_states_at_300_K_per_cm3": 1.1e+20, "conduction_bottom_at": "near k = (0.43, 0, 0)", "distance_to_the_next_conduction_band_eV": 1.45, "hole_mass_mₑ": 1.9, "hole_masses_by_direction_mₑ": {"in the ab plane": 1.7, "along c": 2.2}, "hole_density_of_states_mass_mₑ": 4.4, "effective_density_of_valence_states_at_300_K_per_cm3": 2.3e+20, "valence_top_at": "zone-boundary point k = (0.5, 0.5, 0)", "distance_to_the_next_valence_band_eV": 0.0}, "ground_state": {"method": "r²SCAN+rVV10", "program": "dft", "energy_above_hull_meV_per_atom": 0, "magnetic_order": "none"}, "run_times": {"this_property": ["r²SCAN+rVV10 single point with band energies, 2 runs (5 atoms, 64 k-points): 6 s (bands at 48 k-points) and 6 s (bands at 36 k-points) on 4 vCPUs (AMD EPYC).", "r²SCAN+rVV10 single point with band energies, 4 runs (5 atoms, 64 k-points): from 4 s (bands at 244 k-points) to 7 s (bands at 320 k-points) on 16 vCPUs (AMD EPYC), summing to 22 s.", "BoltzTraP2, band interpolation and Boltzmann transport (5 atoms, 4 bands, 556 irreducible k-points): 19 s on 4 vCPUs (AMD EPYC).", "Together these used 7.9 vCPU-minutes."]}}